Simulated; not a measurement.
{"formula": "NH4Fe3(SO4)2(OH)6", "space_group": "C2", "property": "altermagnetism and spin splitting", "method": {"name": "r²SCAN+U+rVV10 (U = 2.5 eV on Fe)", "program": "dft", "known_error": "Its classing of a given order agreed with a second analysis for all 137 antiferromagnets in our tests, so it is as sure as the calculated order and structure."}, "notes": ["The remaining notes are on the crystal's structure and ground state.", "In our tests on oxides, the gap in r²SCAN with a U missed measured ones by 0.5 eV on average, and was about as often too wide as too narrow.", "r²SCAN+U+rVV10 can choose the wrong magnetic order, or give one to a crystal that really has none."], "caution": "The crystal's structure or ground state is in some doubt; see the notes after the results.", "structure": {"cell": {"a": 12.242, "b": 7.302, "c": 7.102, "beta": 123.07}, "sites": [["N", "2a", 0, 0, 0], ["H", "4c", 0.0133, 0.6999, 0.6909], ["H", "4c", 0.014, 0.2937, 0.6934], ["H", "4c", 0.0256, 0.9198, 0.9109], ["H", "4c", 0.0763, 0.0812, 0.1092], ["H", "4c", 0.1909, 0.4978, 0.7177], ["Fe", "2b", 0, 0.0007, 0.5], ["Fe", "4c", 0.2493, 0.2476, 0.997], ["S", "4c", 0.1925, 0.4972, 0.3121], ["O", "4c", 0.0708, 0.806, 0.7379], ["O", "4c", 0.0736, 0.1905, 0.7348], ["O", "4c", 0.1075, 0.4953, 0.3983], ["O", "4c", 0.1653, 0.6626, 0.1716], ["O", "4c", 0.1676, 0.3303, 0.1734], ["O", "4c", 0.1687, 0.9984, 0.4974], ["O", "4c", 0.233, 0.4983, 0.8806]], "relaxed_in": "r²SCAN+U+rVV10 (U = 2.5 eV on Fe)", "starting_structure": "a calculated one from the Materials Project"}, "values": {"is_altermagnet": false, "largest_spin_moment_within_a_sphere_μB": 4.03}, "ground_state": {"method": "r²SCAN+U+rVV10", "program": "dft", "energy_above_hull_meV_per_atom": 2, "magnetic_order": "antiferromagnetic"}, "notes_on_the_results": {"notes": ["In the calculated order, spins are opposed in all of the Fe1–Fe2 pairs at 3.64 Å and in all of the Fe2–Fe2 pairs at 3.65 Å. An element's sites are numbered as they come in the structure. The real crystal's pattern can be another.", "It isn't an altermagnet, since a translation takes one spin's atoms to the other's, which makes the two spins' bands the same at every k-point. None of the orders that were searched is one.", "The remaining notes are on the crystal's structure and ground state.", "The crystal's relaxation began in space group R3m with 30 atoms in the primitive cell, and didn't keep that symmetry.", "In rougher runs, whose k-points may differ, another magnetic order lies only 0.3 meV per Fe above the one that is given, and has a gap in r²SCAN+U+rVV10 that is about 0.3 eV narrower."]}}